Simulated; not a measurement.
{"formula": "KF", "space_group": "Fm-3m", "property": "the electronic and static permittivities, Born charges and optical vibrations at Γ", "method": {"name": "the dielectric response, starting from the crystal as relaxed in r²SCAN0", "program": "our DFT code", "run_in": "r²SCAN0", "as_run": ["Our DFT code calculated the response to a field and the vibrations at Γ by perturbation theory in r²SCAN0, for the relaxed crystal."], "by_quantity": ["birefringence: r²SCAN0, of the electrons alone, at long wavelengths; in size", "refractive index: r²SCAN0, of the electrons alone, at long wavelengths"], "in_general": "Perturbation theory gives the electronic permittivity and, except in most magnets, the Born charges. Where it can't take the ground state's functional, another stands in. Harmonic vibrations give the ions' part. Against measurements, r²SCAN's electronic permittivity was typically 5% off (HSE06's 2%), at worst 31% high or 66% low, and the top frequency 3%. Across 120 crystals, r²SCAN's static permittivity was typically 4% off below 20, and 21% above. Our DFT code gives the electrons' response and force constants. A repeat uses VASP. Our own scripts take slopes where runs give only forces or Berry phases, impose symmetry and sum rules, find the modes, and apply Gonze and Lee's formulas."}, "notes": ["Our DFT code calculated the response to a field and the vibrations at Γ by perturbation theory in r²SCAN0, for the relaxed crystal."], "values": {"electronic_permittivity": 1.87, "static_permittivity": 5.3, "refractive_index": 1.366, "birefringence": 0, "lowest_optical_vibration_at_Γ_in_cm⁻¹": 197, "highest_vibration_at_Γ_without_the_longitudinal_shift_in_cm⁻¹": 197, "highest_vibration_at_Γ_with_the_longitudinal_shift_in_cm⁻¹": 331}, "structure": {"cell": {"a": 5.297}, "sites": [["K", "4a", 0, 0, 0], ["F", "4b", 0.5, 0.5, 0.5]], "relaxed_in": "r²SCAN0", "starting_structure": "a measured one from the Crystallography Open Database"}, "notes_on_the_results": {"notes": ["Electronic permittivity ε∞, with the ions held: 1.87. Well below the gap and above the vibrations, the mean gives a refractive index of 1.366.", "Born charges in e, as means over directions: K +1.13, F −1.13.", "Static permittivity, with the ions free and the cell held: 5.29. The ions' part comes from the vibration at 197 cm⁻¹, whose kinetic energy is 67% F and 33% K.", "Optical vibrations at Γ, without the longitudinal shift, in cm⁻¹: 197* (×3). Those marked * are infrared-active. With the field that a long polar wave brings, the highest frequency in any direction is 331 cm⁻¹."]}, "run_times": {"this_calculation": ["Our DFT code, r²SCAN0 DFPT Γ-point phonons with their ground state (2 atoms, 6×6×6 k-mesh): 10 s on 16 vCPUs (Intel Xeon).", "Our DFT code, r²SCAN0 single point (2 atoms, 4×4×4 k-mesh): 2 s on 16 vCPUs (Intel Xeon).", "Our DFT code, r²SCAN0 DFPT permittivity and Born charges with their ground state (2 atoms, 4×4×4 k-mesh): 3 s on 16 vCPUs (Intel Xeon).", "Together these used 4.0 vCPU-minutes."]}}